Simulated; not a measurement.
{"formula": "BaAl4S7", "space_group": "Pmn2_1", "property": "Seebeck coefficient against doping and temperature", "of": {"carriers": "holes"}, "method": {"name": "Boltzmann equation at a constant relaxation time, on r²SCAN's bands with spin–orbit coupling", "program": "The DFT code and BoltzTraP2 26.3.1", "known_error": "In our only tests with gaps over 1 eV in r²SCAN, on three oxides and TiCoSb, whose gaps reach 2.2 eV, it fell short of all 14 measured coefficients, typically by a third. Our checks add no k-points between the lines that a note describes, so a value can occasionally be off by several times what they show, above all where many bands cross near an edge, as in a supercell."}, "notes": ["Each mass is that of one parabolic band with as many holes and the same conductivity or Seebeck coefficient.", "The values without an axis are for grains of all orientations side by side.", "While one sign of carrier conducts, the coefficient depends on how the relaxation time changes with energy, and not on its length. The second set of values has scattering in proportion to the density of states, which in doped crystals missed measurements by more, nearly always falling short, and sometimes had the wrong sign.", "The highest power factor is sought among the dopings of 10¹⁷ to 10²¹ per cm³ that give the coefficient the carriers' own sign, and leave the Fermi level within 0.5 eV of the gap.", "Doping only moves the Fermi level in the static crystal's bands, which is crude at 10²¹ per cm³. Phonon drag and polarons are left out, and whether the crystal can be so doped or so heated isn't calculated.", "The remaining notes are on the crystal's structure and ground state.", "The gap in r²SCAN is typically 20 to 30% too narrow, by our tests."], "structure": {"cell": {"a": 14.908, "b": 6.253, "c": 5.924}, "sites": [["Ba", "2a", 0, 0.1566, 0], ["Al", "4b", 0.1194, 0.6711, 0.4009], ["Al", "4b", 0.2479, 0.1848, 0.4179], ["S", "2a", 0, 0.856, 0.5152], ["S", "4b", 0.1168, 0.3283, 0.5058], ["S", "4b", 0.1193, 0.6939, 0.0232], ["S", "4b", 0.2511, 0.1672, 0.0286]], "relaxed_in": "r²SCAN", "starting_structure": "a measured one from the Crystallography Open Database"}, "values": {"net_doping_per_cm3": [1e+18, 1e+19, 1e+20, 1e+21], "seebeck_coefficient_microvolt_per_K": {"300 K": [617, 418, 221, 49], "600 K": [682, 484, 286, 100], "900 K": [727, 529, 331, 141]}, "seebeck_coefficient_with_scattering_by_density_of_states_microvolt_per_K": {"300 K": [591, 393, 198, 12], "600 K": [649, 450, 252, 53], "900 K": [688, 490, 291, 94]}, "seebeck_coefficient_by_axis_microvolt_per_K": {"a": {"300 K": [585, 387, 193, 61], "600 K": [708, 510, 318, 187], "900 K": [814, 616, 422, 253]}, "b": {"300 K": [618, 420, 224, 58], "600 K": [686, 487, 290, 101], "900 K": [722, 524, 326, 130]}, "c": {"300 K": [620, 421, 223, 39], "600 K": [676, 477, 279, 86], "900 K": [716, 518, 319, 126]}}, "conductivity_over_relaxation_time_1e18_per_ohm_m_s": {"300 K": [0.013, 0.13, 1.3, 9.1], "600 K": [0.0098, 0.097, 0.94, 7.0], "900 K": [0.0069, 0.069, 0.67, 5.3]}, "conductivity_over_relaxation_time_by_axis_1e18_per_ohm_m_s": {"a": {"300 K": [0.0029, 0.028, 0.26, 1.4], "600 K": [0.0019, 0.019, 0.18, 1.5], "900 K": [0.0018, 0.018, 0.18, 1.7]}, "b": {"300 K": [0.017, 0.17, 1.6, 12], "600 K": [0.013, 0.13, 1.2, 9.5], "900 K": [0.009, 0.09, 0.88, 7.0]}, "c": {"300 K": [0.02, 0.2, 2.0, 14], "600 K": [0.015, 0.15, 1.4, 9.9], "900 K": [0.0099, 0.098, 0.96, 7.2]}}, "fermi_level_below_the_valence_band_top_eV": {"300 K": [-0.13, -0.07, 0.0, 0.12], "600 K": [-0.31, -0.19, -0.07, 0.09], "900 K": [-0.52, -0.34, -0.16, 0.05]}, "conductivity_mass_in_electron_masses": {"300 K": [2.1, 2.1, 2.2, 3.1], "600 K": [2.9, 2.9, 3.0, 4.1], "900 K": [4.1, 4.1, 4.2, 5.3]}, "seebeck_mass_in_electron_masses": {"300 K": [2.6, 2.6, 2.5, 1.6], "600 K": [2.2, 2.2, 2.1, 1.8], "900 K": [2.0, 2.0, 2.0, 1.9]}, "highest_power_factor_over_relaxation_time_1e10_W_per_m_K2_s": {"300 K": 6.7, "600 K": 10, "900 K": 12}, "doping_at_that_power_factor_per_cm3": {"300 K": 2e+20, "600 K": 3e+20, "900 K": 5e+20}, "seebeck_coefficient_at_that_power_factor_microvolt_per_K": {"300 K": 176, "600 K": 186, "900 K": 190}, "gap_of_these_bands_eV": 3.58}, "ground_state": {"method": "r²SCAN", "program": "dft", "energy_above_hull_meV_per_atom": 0, "magnetic_order": "none"}, "notes_on_the_results": {"notes": ["The bands have a gap of 3.58 eV, against a gap of 3.58 eV without spin–orbit coupling.", "The sums count the calculated bands' states within 1.2 eV of the band edges, with BoltzTraP2's limit on the Fermi function's argument (fd._FD_XMAX) set to 60. For the second set, our script finds the mean squared velocity at each energy in bins of 0.005 meV, on up to eight randomly shifted k-meshes.", "BoltzTraP2 interpolated the bands from 801 k-points that symmetry leaves distinct, and misses further points near the edges by about 1 meV. The crystal's lattice planes lie up to 14.9 Å apart, so each k-point near a band edge was put on a line of 16 across the zone, at right angles to those planes. As a check, the sums were repeated with lines of half as many, and with a Fourier series that is smoother from one line to the next, each time with other random shifts. That changes the given tables of Seebeck coefficients and conductivities by 2% or less, with a coefficient's size taken as at least 86 μV/K and at most 500."]}, "run_times": {"this_property": ["r²SCAN+SOC single point with band energies, 6 runs (24 atoms, 18 k-points): from 74 s (bands at 24 k-points) to 7.7 min (bands at 211 k-points) on 16 vCPUs, summing to 30 min.", "BoltzTraP2, band interpolation and Boltzmann transport, 3 runs (24 atoms, 40 bands): from 25 s (422 irreducible k-points) to 44 s (801 irreducible k-points) on 4 vCPUs (AMD EPYC), summing to 1.8 min.", "Together these used 8.0 vCPU-hours."]}}